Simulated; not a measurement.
{"subject": "A step of wet etching: the Ge–Si bond of GeH(SiH₃)₂–SiH₃, attacked in water by peracetic acid with HF, as an oxidant, with 3 further water molecules", "context": "The cluster is a free molecule that stands for one site of SiGe, with no lattice to hold it. The etchant is met in mixtures of HF, H₂O₂ and acetic acid. Clusters and etchants are crossed systematically, so this needn't be a workable etch, and one step's rate isn't a film's etch rate.", "cluster_smiles": "[SiH3][GeH:1]([SiH3])[SiH3:2]", "etchant_smiles": "[OH:3][O:4]C(C)=O.F", "numbered_atoms": "1 is the centre, 2 leaves it, and 3 or an atom like it attacks, and parts from 4. Protons on N, O, S and halogens are free to move, so the names are of the starting forms.", "total_charge": 0, "method": {"search": "A learned potential (OrbMol-v2), with a correction for the solvent that we fitted to DFT, searched at random for the complexes, intermediates and saddles, with protons passing directly or by way of the other molecules. It kept only paths on which the named etchant breaks the named bond, though a water may bind the centre too, and which leave the cluster's other bonds whole. So an attack by another of the molecules, on another bond or on a capping group may be faster. Most of that search ran on a quicker network that we taught to copy the potential, which then refined the lowest. All structures are closed shells, so no path by way of radicals, or of the solid's own electrons and holes, was searched.", "structures_and_vibrations": "B3LYP-D4 in PySCF, in a C-PCM continuum of water with SMD's radii (but at least 2 Å for metals), then converged the lowest candidates, followed each saddle downhill to both its ends by relaxations in short steps, and gave the vibrations, by differences of its forces. Its basis is def2-SVP on H to F, and def2-TZVP on heavier atoms without the main groups' f functions, with diffuse functions on N, chalcogens and halogens. Every structure, vibration and energy here is from DFT or beyond. ", "energies": "Final energies are single points by PySCF, in the def2-TZVPD basis with density fitting, in SMD's continuum of water at 25 °C, with SMD18's radii for Br and I and at least 2 Å for each metal. Elements past Kr have def2's scalar-relativistic core potentials, and there is no other relativity, no spin–orbit coupling and no counterpoise correction. The second continuum is C-PCM, with 1.2 times the van der Waals radii (1.32 Å for H, and at least 2.4 Å for metals) and no surface tensions. The values in a vacuum are on the same structures. There most ions with two or more negative charges don't bind their last electrons, which only the basis holds in. CCSD(T) is a composite estimate of its basis limit in a vacuum, with ωB97M-V's solvation energy added: Hartree–Fock in quadruple zeta, MP2's correlation extrapolated from triple and quadruple zeta (both by PySCF), and Psi4's DLPNO-CCSD(T) less its local MP2 in triple zeta, with its normal cut-offs, but for a tight one on pairs and looser ones on triples. The bases are jun-cc-pV(n+d)Z for H, B to F and Al to Cl, cc-pwCVnZ for the d block, and aug-cc-pwCVnZ less its highest diffuse shell for the heavier p block, with core potentials from Cu on. The d block's outer cores and the heavier p block's d shells are correlated, and other cores are frozen. On 14 small reactions of ours, the local approximation was 0.014 eV (0.6% of their mean size) from canonical CCSD(T) on average, and at most 0.04 eV (3%), and bound every complex a little too weakly.", "charges_and_bond_orders": "Charges, Wiberg's bond orders (both in intrinsic atomic orbitals) and frontier levels are ωB97M-V's in SMD. Atoms are numbered by their lines in that point's own structure, and angles are in degrees.", "free_energies": "A free energy adds to each method's energy the zero-point and thermal terms of a rigid rotor and harmonic oscillator, with Grimme's free-rotor entropy for soft modes, at 1 mol/L. Each state is the lowest arrangement that was found for it, with no symmetry number or entropy of conformers, so values are for one bond. Changes of conformer and of hydrogen bonds, the moves of protons away from an intermediate's centre or within the reactants' and products' complexes, and a metal's uptake of water are all taken to be fast.", "barriers_and_rates": "The barrier is the largest rise in free energy along the path, from the separate reactants, their complex, or any intermediate that is reached before that rise's top. B3LYP-D4, with estimated thermal terms, judges which minima off the path are so reached. But where such a minimum seemed deep enough to raise the barrier, and its way in lay within about 30 kJ/mol of that top, ωB97M-V at 25 °C settles it for all methods. Every method's barrier is along the path that is lowest by ωB97M-V, which needn't be its own lowest. Rates are Eyring's, with no tunnelling or recrossing. The continuum is that of pure water at 25 °C at every temperature, which is a rough stand-in for a hot or concentrated bath, and its own entropy is counted in the energy. Bringing molecules together costs a gas's entropy here, so a barrier from the separate reactants probably grows too fast with temperature, by roughly 15 kJ/mol in 100 K, and these rates give no reliable activation energy."}, "known_errors": "These calculations missed their check against measurements, in every method. On 31 measured rates of molecules in water, ωB97M-V's barriers are 13 kJ/mol (17%) off on average, which is over a hundredfold in rate. It orders 49 of 53 clearly different pairs of molecules' rates rightly, but its differences are about as far off as the measured ones are large. Against 19 etch rates of Si, Ge and their compounds, each taken as one site's barrier, it's 27 kJ/mol (30%) off, and orders only 16 of 21 clear pairs rightly, so it doesn't predict selectivities. Its 22 activation energies are 30 kJ/mol (51%) too low on average. No molecule tested an oxidation, fluoride's attack on Si, or any bond of Si or Ge but Si–O, and nothing tested HfO₂, ZrO₂, a low-k film or any III–V compound but AlN. For bonds of Ge, ωB97M-V rightly makes SiGe slower than Si in TMAH, but with a barrier 40 kJ/mol (46%) too high. That of Ge in H₂O₂ is 57 (83%) too high, which wrongly makes it slower than Si there, though it really etches far faster. In our oxidations by peroxides, ωB97M-V is on average 14 kJ/mol (about 12% of the barrier) above CCSD(T) at 100 highest saddles whose O–O is over 1.7 Å, by up to 49, but on average level with it at 292 shorter ones. So a barrier with a long O–O is probably too high, and its choice between two mechanisms with unlike O–O lengths is unreliable. The products' complex is the lowest oxidised form that was found, which may lie further steps beyond the last saddle. In our own tests, three new searches in place of the one, with an earlier and less thorough way of following them up, moved 102 barriers by 4 kJ/mol (6%) on average, 13 of them by over 10, and by at most 26. Converging and vibrating the structures again in a triple-zeta basis on every atom moved 21 smaller cases' barriers by 1.2 kJ/mol (1.4%) on average, and by at most 4. The forces leave out the grid's response. Adding it, on a finer grid, moved 34 structures' free energies by 0.3 kJ/mol on average (0.4% of a typical barrier), and by at most 3.", "separate_reactants": {"about": "The zero of every level is the cluster alone at 1 mol/L, and the etchant together with its waters at 1 mol/L, each in the continuum. That leaves out the coming together of C₂H₄O₃ and HF from a dilute bath, whose free energy is +7 kJ/mol by ωB97M-V at 1 mol/L, from three waters round each.", "cluster": {"centre": "Ge2", "centre's_charge": -0.13, "centre's_neighbours": [{"atoms": "Ge2–Si4", "group": "SiH₃, which leaves", "length_ang": 2.391, "bond_order": 0.99, "charge": 0.45}, {"atoms": "Ge2–Si1", "group": "SiH₃", "length_ang": 2.391, "bond_order": 0.99, "charge": 0.45, "angle_from_the_leaving_atom": 110}, {"atoms": "Ge2–Si3", "group": "SiH₃", "length_ang": 2.391, "bond_order": 0.99, "charge": 0.45, "angle_from_the_leaving_atom": 110}, {"atoms": "Ge2–H8", "group": "H", "length_ang": 1.547, "bond_order": 0.97, "charge": -0.05, "angle_from_the_leaving_atom": 108}], "highest_filled_eV": -9.609, "lowest_empty_eV": 1.008}, "etchant_with_its_waters": {"molecules": "C₂H₄O₃ + HF + 3 H₂O", "highest_filled_eV": -11.069}}, "mechanism": "oxidation in one step", "lowest_path_found": [{"point": "the reactants' complex", "molecules": "C₂H₄O₃ + GeSi₃H₁₀ + HF + 3 H₂O", "free_energy_at_25_C_kJ_per_mol": {"ωB97M-V": 26.6, "PBE0-D3(BJ)": 24.5, "r²SCAN-D4": 27.7, "LC-ωPBE-D3(BJ)": 23.8, "ωB97M-V in C-PCM": 36.0}, "energy_without_thermal_terms_by_ωB97M-V_kJ_per_mol": -26.0, "centre": "Ge2", "centre's_charge": -0.13, "centre's_neighbours": [{"atoms": "Ge2–Si4", "group": "SiH₃, which leaves", "length_ang": 2.391, "bond_order": 0.99, "charge": 0.44}, {"atoms": "Ge2–Si1", "group": "SiH₃", "length_ang": 2.391, "bond_order": 0.99, "charge": 0.45, "angle_from_the_leaving_atom": 110}, {"atoms": "Ge2–Si3", "group": "SiH₃", "length_ang": 2.392, "bond_order": 0.99, "charge": 0.45, "angle_from_the_leaving_atom": 110}, {"atoms": "Ge2–H17", "group": "H", "length_ang": 1.544, "bond_order": 0.96, "charge": -0.06, "angle_from_the_leaving_atom": 110}]}, {"point": "saddle 1", "what": "Between the two ends of its descents, Ge2–O5 forms, Si4–O5 forms, Ge2–Si4 breaks, O5–O6 breaks, H24 moves from O5 to O11, H30 moves from O11 to F10, H31 moves from F10 to O12 and H32 moves from O12 to O9.", "unstable_mode_per_cm": "482i", "that_mode_mostly_changes": ["O5–O6", "Ge2–O5", "Si4–O5"], "free_energy_at_25_C_kJ_per_mol": {"ωB97M-V": 118.4, "PBE0-D3(BJ)": 103.7, "r²SCAN-D4": 79.2, "LC-ωPBE-D3(BJ)": 132.6, "ωB97M-V in C-PCM": 128.5}, "energy_without_thermal_terms_by_ωB97M-V_kJ_per_mol": 62.5, "centre": "Ge2", "centre's_charge": -0.14, "centre's_neighbours": [{"atoms": "Ge2–Si4", "group": "SiH₃(O), which leaves", "length_ang": 2.5, "bond_order": 0.74, "charge": 0.65}, {"atoms": "Ge2–Si1", "group": "SiH₃", "length_ang": 2.39, "bond_order": 0.99, "charge": 0.43, "angle_from_the_leaving_atom": 125}, {"atoms": "Ge2–Si3", "group": "SiH₃", "length_ang": 2.395, "bond_order": 0.99, "charge": 0.42, "angle_from_the_leaving_atom": 106}, {"atoms": "Ge2–O5", "group": "O(O)(Si)", "length_ang": 2.667, "bond_order": 0.14, "charge": -0.51, "hydrogen_bonds_accepted": 1, "angle_from_the_leaving_atom": 42}, {"atoms": "Ge2–H17", "group": "H", "length_ang": 1.556, "bond_order": 0.95, "charge": -0.07, "angle_from_the_leaving_atom": 102}], "other_changing_bonds": [{"atoms": "Si4–O5", "length_ang": 1.864, "bond_order": 0.4}, {"atoms": "O5–O6", "length_ang": 1.606, "bond_order": 0.78}, {"atoms": "O5–H24", "length_ang": 1.548, "bond_order": 0.17}, {"atoms": "F10–H31", "length_ang": 1.068, "bond_order": 0.48}, {"atoms": "O11–H24", "length_ang": 1.028, "bond_order": 0.65}, {"atoms": "O12–H31", "length_ang": 1.307, "bond_order": 0.34}]}, {"point": "the products' complex", "molecules": "GeSi₃H₁₀O + C₂H₄O₂ + HF + 3 H₂O", "free_energy_at_25_C_kJ_per_mol": {"ωB97M-V": -395.8, "PBE0-D3(BJ)": -378.0, "r²SCAN-D4": -380.4, "LC-ωPBE-D3(BJ)": -394.4, "ωB97M-V in C-PCM": -386.8}, "energy_without_thermal_terms_by_ωB97M-V_kJ_per_mol": -457.2, "centre": "Ge2", "centre's_charge": 0.46, "centre's_neighbours": [{"atoms": "Ge2–Si4", "group": "SiH₃(O), which leaves", "length_ang": 3.155, "bond_order": 0, "charge": 1.0}, {"atoms": "Ge2–Si1", "group": "SiH₃", "length_ang": 2.397, "bond_order": 0.97, "charge": 0.45}, {"atoms": "Ge2–Si3", "group": "SiH₃", "length_ang": 2.399, "bond_order": 0.97, "charge": 0.44}, {"atoms": "Ge2–O5", "group": "O(Si)", "length_ang": 1.858, "bond_order": 0.67, "charge": -0.95, "hydrogen_bonds_accepted": 1}, {"atoms": "Ge2–H17", "group": "H", "length_ang": 1.546, "bond_order": 0.94, "charge": -0.07}]}], "barrier": {"at_25_C_kJ_per_mol": {"ωB97M-V": 118.4, "PBE0-D3(BJ)": 103.7, "r²SCAN-D4": 79.2, "LC-ωPBE-D3(BJ)": 132.6, "ωB97M-V in C-PCM": 128.5}, "range_over_the_methods_kJ_per_mol": 53.4, "that_range_as_percent_of_ωB97M-V's_barrier": 45, "by_ωB97M-V_it_runs": "from the separate reactants to saddle 1", "its_parts_by_ωB97M-V_kJ_per_mol": {"energy_in_a_vacuum": 75.4, "the_continuum": -12.9, "zero_point_energy": 0.8, "thermal_enthalpy": -0.8, "minus_T_times_entropy": 55.9}, "the_same_rise_by_the_structures'_B3LYP-D4_kJ_per_mol": 106.9}, "rates": [{"celsius": 25, "barrier_by_ωB97M-V_kJ_per_mol": 118.4, "log10_of_the_rate_per_second_with_1_mol_per_L_of_etchant_with_its_parts_together": {"ωB97M-V": -7.9, "PBE0-D3(BJ)": -5.4, "r²SCAN-D4": -1.1, "LC-ωPBE-D3(BJ)": -10.4, "ωB97M-V in C-PCM": -9.7}}, {"celsius": 80, "barrier_by_ωB97M-V_kJ_per_mol": 128.9, "log10_of_the_rate_per_second_with_1_mol_per_L_of_etchant_with_its_parts_together": {"ωB97M-V": -6.2, "PBE0-D3(BJ)": -4.0, "r²SCAN-D4": -0.4, "LC-ωPBE-D3(BJ)": -8.3, "ωB97M-V in C-PCM": -7.7}}], "net_reaction": {"about": "That bond's reaction with the neutral reagent, between separate molecules in the continuum with no explicit water, each at 1 mol/L but for water, which is pure. The path's own products may differ from these, as by taking up water. Against eight measured equilibria, ωB97M-V's net reactions are 28 kJ/mol (109%) too favourable for the four in which HF replaces a borate's OH, and 6 (47%) off on average for the rest.", "smiles": "CC(=O)OO + [SiH3][GeH]([SiH3])[SiH3] >> CC(=O)O + [SiH3][O][GeH]([SiH3])[SiH3]", "free_energy_at_25_C_kJ_per_mol": {"ωB97M-V": -414.0, "PBE0-D3(BJ)": -390.5, "r²SCAN-D4": -394.1, "LC-ωPBE-D3(BJ)": -408.0, "CCSD(T)": -416.3, "ωB97M-V in C-PCM": -410.8}, "energy_without_thermal_terms_by_ωB97M-V_kJ_per_mol": -417.8}, "starts_in_the_search": 6283, "series": ["Ge–SiH₃, with H or SiH₃ on the centre, in which what changes is the number of SiH₃ groups on the centre", "GeH–SiH₃, with SiH₃ or GeH₃ on the centre, in which what changes is the number of GeH₃ groups on the centre", "MH with three M′H₃ groups, one of which leaves, in which what changes is the elements M and M′", "GeH(SiH₃)₂–SiH₃ with each etchant"], "structures_ang": {"the separate cluster": ["Si 1.517 1.681 0.146", "Ge -0.335 0.299 -0.470", "Si 0.434 -1.801 -1.315", "Si -1.781 -0.033 1.405", "H 1.044 3.000 0.644", "H 2.298 1.022 1.225", "H 2.415 1.908 -1.017", "H -1.134 1.016 -1.584", "H 1.203 -2.516 -0.263", "H -0.711 -2.656 -1.726", "H 1.320 -1.600 -2.492", "H -2.950 -0.870 1.029", "H -2.279 1.270 1.921", "H -1.041 -0.719 2.496"], "the reactants' complex": ["Si -1.338 3.961 -0.431", "Ge -0.254 1.921 -1.046", "Si -0.067 1.764 -3.425", "Si 1.922 1.819 -0.060", "O -1.182 -2.516 1.069", "O -1.676 -1.292 1.611", "C -0.707 -0.442 2.022", "C -1.309 0.772 2.657", "O 0.481 -0.658 1.897", "F 1.695 -2.267 -1.754", "O 0.809 -4.462 1.763", "O -0.989 -2.028 -1.480", "O 2.141 -2.411 0.583", "H -2.708 4.024 -1.005", "H -0.561 5.122 -0.941", "H -1.440 4.075 1.047", "H -1.126 0.749 -0.545", "H -1.408 1.807 -4.066", "H 0.602 0.496 -3.817", "H 0.739 2.901 -3.942", "H 1.872 2.115 1.394", "H 2.550 0.492 -0.270", "H 2.775 2.848 -0.712", "H -1.115 -2.316 0.071", "H -1.118 0.716 3.740", "H -0.799 1.662 2.262", "H -2.389 0.838 2.479", "H 1.907 -2.340 -0.724", "H 0.008 -3.904 1.710", "H 0.593 -5.259 1.253", "H -0.026 -2.067 -1.679", "H -1.235 -1.099 -1.613", "H 1.799 -3.274 0.932", "H 1.553 -1.749 1.019"], "saddle 1": ["Si 2.303 2.199 0.727", "Ge 2.647 -0.040 -0.033", "Si 3.110 -1.456 1.842", "Si 1.064 -1.313 -1.490", "O 0.093 0.111 -0.782", "O -1.449 0.190 -1.224", "C -1.736 1.254 -1.951", "C -0.642 2.144 -2.446", "O -2.933 1.453 -2.184", "F -3.227 0.447 1.683", "O -0.744 -0.223 1.628", "O -4.538 0.409 -0.296", "O -0.607 -2.749 2.016", "H 3.483 2.725 1.470", "H 1.127 2.273 1.633", "H 2.055 3.109 -0.423", "H 3.937 -0.023 -0.903", "H 3.072 -2.890 1.446", "H 2.093 -1.249 2.906", "H 4.449 -1.182 2.433", "H 0.128 -2.340 -0.939", "H 2.235 -2.260 -1.789", "H 0.748 -0.925 -2.896", "H -0.368 -0.064 0.684", "H 0.119 1.554 -2.976", "H -1.068 2.909 -3.105", "H -0.144 2.620 -1.590", "H -0.252 -3.146 1.203", "H -0.687 -1.233 1.809", "H -1.714 0.041 1.626", "H -3.807 0.414 0.787", "H -3.982 0.737 -1.058", "H 0.027 -2.991 2.711", "H -4.791 -0.502 -0.520"], "the products' complex": ["Si 2.514 1.680 0.145", "Ge 2.230 -0.413 -0.989", "Si 3.510 -2.246 -0.119", "Si -0.492 -1.814 -1.750", "O 0.469 -0.942 -0.725", "O -2.330 0.827 -0.918", "C -1.447 1.801 -0.831", "C -0.865 2.218 -2.150", "O -1.114 2.311 0.239", "F -2.183 -2.263 2.082", "O -0.076 -1.190 1.915", "O -0.700 1.283 2.740", "O -3.497 -0.040 1.247", "H 1.892 2.792 -0.610", "H 3.978 1.914 0.250", "H 1.933 1.590 1.504", "H 2.356 -0.287 -2.525", "H 3.062 -3.510 -0.757", "H 3.300 -2.335 1.348", "H 4.953 -2.033 -0.398", "H -1.718 -2.196 -1.016", "H 0.223 -3.042 -2.187", "H -0.835 -1.025 -2.957", "H 0.134 -1.081 0.951", "H -0.035 1.532 -2.386", "H -1.608 2.138 -2.953", "H -0.464 3.237 -2.084", "H -3.455 0.579 1.992", "H -1.216 -1.809 2.004", "H -0.257 -0.268 2.255", "H -1.521 1.248 3.255", "H -0.959 1.668 1.869", "H -2.706 0.541 -0.019", "H -3.076 -0.867 1.578"]}, "run_times": ["search by a learned potential (OrbMol-v2) plus a model of solvation (34 atoms): 1,120 s on 32 vCPUs (AMD EPYC).", "convergence of saddles, with the descents to their ends, by B3LYP-D4 in C-PCM water, in PySCF (34 atoms): 1,397 s on 16 vCPUs (AMD EPYC).", "relaxation of the lowest candidates by B3LYP-D4 in C-PCM water, in PySCF, 2 runs (34 atoms): 855 to 886 s each on 16 vCPUs (AMD EPYC).", "vibrations by B3LYP-D4 in C-PCM water, in PySCF, 3 runs (34 atoms): 1,340 to 2,180 s each on 32 vCPUs (AMD EPYC, Intel Xeon).", "search by a learned potential (OrbMol-v2) plus a model of solvation, 3 runs (14 to 20 atoms): 23 to 1,059 s each on 16 vCPUs (AMD EPYC).", "relaxation of the lowest candidates by B3LYP-D4 in C-PCM water, in PySCF, 5 runs (8 to 20 atoms): 24 to 468 s each on 4 vCPUs (AMD EPYC, Intel Xeon).", "vibrations by B3LYP-D4 in C-PCM water, in PySCF, 3 runs (14 to 20 atoms): 105 to 291 s each on 16 vCPUs (AMD EPYC).", "search by a learned potential (OrbMol-v2) plus a model of solvation, 2 runs (8 to 9 atoms): 22 to 279 s each on 4 vCPUs (AMD EPYC).", "vibrations by B3LYP-D4 in C-PCM water, in PySCF, 2 runs (8 to 9 atoms): 50 to 58 s each on 4 vCPUs (AMD EPYC).", "def2-TZVPD single points in PySCF, in four functionals in SMD water, and in ωB97M-V also in C-PCM and a vacuum, 3 runs (34 atoms): 1,062 to 1,574 s each on 8 vCPUs (AMD EPYC, Intel Xeon).", "def2-TZVPD single points in PySCF, in four functionals in SMD water, and in ωB97M-V also in C-PCM and a vacuum, 5 runs (8 to 20 atoms): 44 to 372 s each on 4 vCPUs (AMD EPYC, Intel Xeon)."]}